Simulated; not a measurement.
{"formula": "Rb(O2)4", "space_group": "C2/m", "property": "relaxed structure and formation energy", "method": {"name": "r²SCAN+rVV10", "program": "dft", "known_error": "On layered crystals in our tests, it missed measured formation enthalpies by 0.08 eV per atom and volumes by 1.9% on average. Its competing phases and elements may have used any of our builds. Put on one zero, their energies agreed within 0.13 meV per atom in nine of ten, but about one magnetic run in fifty ended in another state."}, "notes": ["DFT took every step of the relaxation. No distortion of lower symmetry was looked for, except any that an order of spins or orbitals brings, so the crystal may be unstable against one.", "The hull is built from a list of measured and predicted phases of these elements, in the same method. Most of those were relaxed by a learned potential and then loosely by DFT, which in a few left the potential's cell as it was.", "A label such as O1 counts that element's sites, in the structure's order.", "The formation energy is relative to bcc Rb and O₂ molecules.", "r²SCAN+rVV10 can give a metal moments that are too large, or that the real one lacks, and can choose the wrong order."], "caution": "Some of these results are doubtful; see the notes after them.", "structure": {"cell": {"a": 9.601, "b": 5.347, "c": 6.585, "beta": 126.77}, "sites": [["Rb", "2a", 0, 0, 0], ["O", "4i", 0.2784, 0, 0.9375], ["O", "4i", 0.3163, 0, 0.7866], ["O", "8j", 0.0281, 0.2573, 0.4381]], "relaxed_in": "r²SCAN+rVV10", "before_relaxation": {"source": "a guess, made by putting other elements into another crystal's structure, and relaxing or resizing it with learned potentials", "space_group": "Cm", "cell": {"a": 9.579, "b": 6.844, "c": 6.544, "beta": 127.07}, "sites": [["Rb", "2a", 0, 0, 0], ["O", "2a", 0.1658, 0, 0.5352], ["O", "2a", 0.1882, 0, 0.7405], ["O", "2a", 0.7658, 0, 0.2504], ["O", "2a", 0.7887, 0, 0.4556], ["O", "4b", 0.464, 0.2756, 0.3925], ["O", "4b", 0.4901, 0.2768, 0.6]]}}, "values": {"formation_energy_eV_per_atom": -0.384, "energy_above_hull_meV_per_atom": 0, "cohesive_energy_eV_per_atom": 3.01, "band_gap_eV": 0.0, "states_at_fermi_level_per_eV_per_atom": 0.09, "unenhanced_sommerfeld_coefficient_mJ_per_K2_per_mol_of_atoms": 0.22, "density_g_per_cm3": 2.62, "volume_Å3_per_atom": 15.05, "magnetic_order": "ferrimagnetic", "kind_of_order_is_decided_in_this_method": true, "net_moment_μB_per_formula_unit": 3.0, "dimensions_of_bonding": 3, "is_polar": false, "nearest_neighbours_Å": {"O–O": 1.22, "Rb–O": 2.94}, "neighbours": {"Rb": "10 O (2 at 2.94, 4 at 3.04 and 4 at 3.06 Å) [4 more O at 3.29 Å]", "O1": "1 O at 1.25 Å and 1 Rb at 2.94 Å", "O2": "1 O at 1.25 Å and 2 Rb at 3.04 Å", "O3": "1 O at 1.22 Å and 1 Rb at 3.06 Å"}, "lowest_mixture_of_other_formulas": [{"formula": "O2", "space_group": "C2/m", "share_of_atoms": 0.667, "formation_energy_eV_per_atom": -0.068, "structure_is_from": "the Materials Project"}, {"formula": "RbO2", "space_group": "Immm", "share_of_atoms": 0.333, "formation_energy_eV_per_atom": -0.992, "structure_is_by_analogy": true}], "energy_above_that_mixture_meV_per_atom": -8}, "notes_on_the_results": {"notes": ["The states at the Fermi level are averaged over about 0.1 eV. Its bands overlap so little that this average may be what gives it most of them, so they and the Sommerfeld coefficient are only rough.", "The crystal's relaxation began in space group Cm with 9 atoms in the primitive cell, and ended within 0.03 Å of the higher symmetry of space group C2/m.", "The crystal's strongest bonds, judged by their lengths, formed chains before its relaxation, and now form a three-dimensional network. A bond that joins them, Rb–O, has shortened from 4.17 to 3.04 Å.", "Started from a learned potential's guess instead, DFT relaxes the crystal into another form, which isn't clearly lower.", "Another structure of this formula, one built by analogy with a form of LiO₈, in space group C2, lies 8 meV per atom above the crystal.", "In its magnetic order, a distortion shifts atoms by up to 0.08 Å, which is averaged out in the structure that is given.", "Any gap is under 0.05 eV, as the valence and conduction bands touch or nearly do. They are at most 0.01 eV apart. The crystal's O₂ or O₃ groups have unpaired electrons, which r²SCAN+rVV10 spreads into a band. The superoxides of K, Rb and Cs are really insulators (Kováčik et al., 2012, arXiv:1206.1423), and this crystal may well be one too."]}, "run_times": {"relaxation_and_ground_state": ["The learned potential PET-MAD, first guess at the structure, which DFT may not use (9 atoms): 11 s on 4 vCPUs (AMD EPYC).", "r²SCAN+rVV10 single point, 31 runs (9 atoms): from 7 s (100 k-points, light settings) to 32 s (60 k-points, spin-polarised) on 4 vCPUs (Intel Xeon), summing to 8.1 min.", "r²SCAN+rVV10 single point, 34 runs (spin-polarised): from 3 s (9 atoms, 100 k-points, light settings) to 30 s (9 atoms, 720 k-points) on 16 vCPUs, summing to 5.6 min.", "r²SCAN+rVV10 relaxation, 29 runs: from 6 s (9 atoms, 5×5×5 k-mesh, spin-polarised, 2 steps) to 1.9 min (9 atoms, 288 k-points, spin-polarised, 22 steps) on 16 vCPUs, summing to 19 min.", "r²SCAN+rVV10 single point, 4 runs (9 atoms, spin-polarised, light settings): from 22 s (100 k-points) to 57 s (108 k-points) on 4 vCPUs (Intel Xeon), summing to 2.5 min.", "r²SCAN+rVV10 single point with band energies, 3 runs (9 atoms, 648 k-points, spin-polarised): from 22 s (bands at 16 k-points) to 51 s (bands at 55 k-points) on 16 vCPUs (Intel Xeon), summing to 1.9 min.", "Together these used 7.7 vCPU-hours."]}}